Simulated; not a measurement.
{"formula": "Hg5Te4S", "space_group": "R3m", "property": "band gap", "method": {"name": "HSE06, without phonons or spin–orbit coupling, but for the values that name the coupling", "program": "dft", "known_error": "In our tests HSE06 closed several narrow gaps, of up to 0.3 eV, and an optical one of 0.75 eV. A zero can also be false where the real crystal has a lower symmetry."}, "notes": ["The calculation keeps the crystal's symmetry, so it could miss a gap that needs orbitals or charges to order, or atoms to pair."], "caution": "The crystal's structure or ground state is in some doubt; see the notes after the results.", "structure": {"cell": {"a": 4.53, "c": 55.433}, "sites": [["Hg", "3a", 0, 0, 0], ["Hg", "3a", 0, 0, 0.1949], ["Hg", "3a", 0, 0, 0.3904], ["Hg", "3a", 0, 0, 0.5973], ["Hg", "3a", 0, 0, 0.7925], ["Te", "3a", 0, 0, 0.1443], ["Te", "3a", 0, 0, 0.5467], ["Te", "3a", 0, 0, 0.742], ["Te", "3a", 0, 0, 0.9489], ["S", "3a", 0, 0, 0.3444]], "relaxed_in": "r²SCAN+rVV10", "starting_structure": "a calculated one from the Alexandria database"}, "values": {"band_gap_eV": 0.0, "band_gap_with_spin_orbit_eV": 0.0}, "ground_state": {"method": "r²SCAN+rVV10", "program": "dft", "energy_above_hull_meV_per_atom": 34, "band_gap_eV": 0.0, "band_gap_with_spin_orbit_eV": 0.0, "magnetic_order": "none"}, "notes_on_the_results": {"notes": ["The bands touch, cross or nearly do, so any gap is under 0.05 eV.", "The band edges aren't followed once the gap has closed, so how far the bands overlap or have crossed is unknown.", "When HSE06 is made self-consistent with spin–orbit coupling, any gap is still under 0.05 eV.", "The remaining notes are on the crystal's structure and ground state.", "The ground state's bands, in r²SCAN+rVV10, touch or overlap only slightly, and that functional can close a real gap."]}, "run_times": {"this_property": ["HSE06 single point with band energies (10 atoms, 49 k-points, bands at 1 k-point): 51 s on 16 vCPUs (AMD EPYC).", "HSE06+SOC single point with band energies (10 atoms, 49 k-points, bands at 2 k-points): 11 min on 32 vCPUs (Intel Xeon).", "Together these used 5.9 vCPU-hours."]}}